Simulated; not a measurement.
{"formula": "YCuSi3", "space_group": "P2/m", "property": "Bader charges", "method": {"name": "r²SCAN, with Bader's analysis of the density", "program": "our DFT code", "known_error": "In our tests on over 100 crystals, our DFT code's and VASP's mean charges of an element differed by 0.01 e in the median, and by about 0.3 e at most, in perchlorates, where our DFT code's match a calculation with all the electrons."}, "notes": ["Sites are numbered by element in the order of the structure's list, and are given only where an element's atoms differ by 0.05 e or more.", "A Bader charge is not an oxidation state: in a salt it's usually smaller, and in an alloy it also counts how the atoms share the space.", "Our own script averages the atoms' charges, and gives any maximum of the density on a bond between two like atoms of a non-metal or metalloid to those atoms.", "Electrons between the atoms, as in an electride, count as an atom's unless the density has a maximum there."], "values": {"mean_charges_e": {"Y": 1.66, "Cu": -0.58, "Si": -0.36}, "charges_of_unlike_sites_e": {"Si1": -0.15, "Si2": -0.07, "Si3": -0.86}, "mean_basin_volumes_Å3": {"Y": 15.0, "Cu": 14.7, "Si": 18.4}}, "structure": {"cell": {"a": 4.086, "b": 3.976, "c": 10.628, "beta": 100.71}, "sites": [["Y", "2m", 0.1651, 0, 0.3387], ["Cu", "2n", 0.3458, 0.5, 0.7776], ["Si", "2m", 0.4802, 0, 0.1082], ["Si", "2n", 0.0896, 0.5, 0.1112], ["Si", "2n", 0.2799, 0.5, 0.5575]], "relaxed_in": "r²SCAN", "starting_structure": "a calculated one from the Alexandria database"}, "ground_state": {"method": "r²SCAN", "program": "our DFT code", "energy_above_hull_meV_per_atom": 79, "magnetic_order": "none"}, "run_times": {"this_property": ["Our DFT code, r²SCAN single point with Bader charges (10 atoms, 528 k-points): 14 s on 16 vCPUs (AMD EPYC)."]}}